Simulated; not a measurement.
{"formula": "K2CuAuBr6", "space_group": "I4/mmm", "property": "electric field gradients and quadrupole couplings", "method": {"name": "r²SCAN+rVV10", "program": "dft", "known_error": "These runs use's own PAW data, which differ from the ground state's."}, "notes": ["The gradients are for atoms at rest. Vzz is the tensor's principal value of largest size. A coupling is the size of eQVzz/h, for the isotope's tabulated quadrupole moment Q (Stone, IAEA, INDC(NDS)-0833, 2021). A site's number counts its element's sites in the structure's order.", "Spin–orbit coupling is left out, which can move the gradients at and beside Au. In our tests it moved some heavy elements' by next to nothing, and Bi's in Bi₂Se₃ by over half.", "The remaining notes are on the crystal's structure and ground state.", "r²SCAN binds monovalent Cu in halides too weakly against divalent Cu and the metal, by 0.3 to 0.5 eV for each Cu atom in our tests against measurement. So it makes the real CuCl, CuBr and CuI unstable, and halides with less Cu too stable.", "r²SCAN+rVV10 puts Cu's and Ag's filled d levels too high, so such a compound's gap is typically 1 to 2 eV too narrow, and can close."], "structure": {"cell": {"a": 7.371, "c": 10.888}, "sites": [["K", "4d", 0, 0.5, 0.25], ["Cu", "2a", 0, 0, 0], ["Au", "2b", 0, 0, 0.5], ["Br", "4e", 0, 0, 0.2135], ["Br", "8h", 0.2604, 0.2604, 0]], "relaxed_in": "r²SCAN+rVV10", "starting_structure": "a calculated one from the Open Quantum Materials Database"}, "values": {"sites": {"K": {"Vzz_1e21_V_per_m2": 0.149, "asymmetry": 0.0, "isotope": "39K", "quadrupole_coupling_size_MHz": 0.217, "highest_NQR_line_MHz": 0.109}, "Cu": {"Vzz_1e21_V_per_m2": -4.53, "asymmetry": 0.0, "isotope": "63Cu", "quadrupole_coupling_size_MHz": 24.1, "highest_NQR_line_MHz": 12.0}, "Au": {"Vzz_1e21_V_per_m2": 0.36, "asymmetry": 0.0, "Vzz_axis": "along c", "isotope": "197Au", "quadrupole_coupling_size_MHz": 4.77, "highest_NQR_line_MHz": 2.39}, "Br1": {"Vzz_1e21_V_per_m2": 28.7, "asymmetry": 0.0, "isotope": "79Br", "quadrupole_coupling_size_MHz": 214, "highest_NQR_line_MHz": 107}, "Br2": {"Vzz_1e21_V_per_m2": 53.2, "asymmetry": 0.03, "isotope": "79Br", "quadrupole_coupling_size_MHz": 397, "highest_NQR_line_MHz": 199}}}, "ground_state": {"method": "r²SCAN+rVV10", "program": "dft", "energy_above_hull_meV_per_atom": 22, "magnetic_order": "none"}, "notes_on_the_results": {"notes": ["By Löwdin's projections in the DFT code, Au's d orbitals hold 9.47 electrons, and dxy + dx²−y² − (dxz + dyz)/2 − dz² is −0.39, with z along the axis of Vzz. These counts move charge from anions to cations, so they compare only between sites with like neighbours, and to about 0.03 electron. A positive imbalance makes Vzz more positive, but uneven p orbitals, which aren't counted, often outweigh it.", "The gradient at Au is less sure than the known error says. Those of linear gold(I) were 11 to 38% too small, and those of square-planar gold(III) up to 1.9 mm/s off, most of all where the measured one is near zero."]}, "run_times": {"this_property": ["r²SCAN+rVV10 single point with electric field gradients (10 atoms, 5×5×5 k-mesh): 8 s on 4 vCPUs (Intel Xeon).", "r²SCAN+rVV10 single point (10 atoms, 5×5×5 k-mesh): 29 s on 4 vCPUs (Intel Xeon).", "Together these used 2.5 vCPU-minutes."]}}